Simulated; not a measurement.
{"formula": "KSi2BO6", "space_group": "P2_12_12_1", "property": "Raman spectrum", "method": {"name": "harmonic modes at Γ, from force constants, Born charges and Raman tensors by perturbation theory in r²SCAN, with Placzek's formula for a powder's areas at 532 nm and 300 K, off resonance", "program": "The DFT code, with our own scripts for the modes, their symmetries and their areas", "known_error": "In our tests on 40 insulators, half of 110 measured Raman lines were met within 1.4%, and nine in ten within 7%; the line of largest area was the one that is measured strongest in 8 of 10 crystals (whose spectra we took from memory), and no efficiency was set against a measured one."}, "notes": ["Strongest means of largest area. Widths aren't calculated, and a narrow line may stand taller.", "Only a few kinds of bond are examined in naming a mode's motion, so it may also stretch others.", "Polar modes are given at their transverse frequencies, with only the Raman area that is scattered within about 15 cm⁻¹ of those. Their longitudinal and oblique waves scatter at other frequencies, and are left out of the lines, the total and the shares.", "Stability away from Γ wasn't calculated.", "The remaining notes are on the crystal's structure and ground state.", "The gap in r²SCAN is typically 20 to 30% too narrow, by our tests."], "values": {"lines_allowed_by_symmetry": 117, "strongest_line_cm-1": 393, "strongest_line_percent_of_area": 36, "strongest_line_efficiency_1e-9_per_cm_per_sr": 26, "total_efficiency_1e-9_per_cm_per_sr": 71, "lines": [{"frequency_cm-1": 81, "symmetry": "B3", "area_percent_of_strongest": "<1", "kinetic_energy_and_motion": "O 68%, K 16%"}, {"frequency_cm-1": 84, "symmetry": "A", "area_percent_of_strongest": 3, "kinetic_energy_and_motion": "K 68%, O 22%"}, {"frequency_cm-1": 89, "symmetry": "B1", "area_percent_of_strongest": "<1", "kinetic_energy_and_motion": "K 42%, O 38%, Si 19%"}, {"frequency_cm-1": 91, "symmetry": "B2", "area_percent_of_strongest": "<1", "kinetic_energy_and_motion": "K 78%"}, {"frequency_cm-1": 92, "symmetry": "A", "area_percent_of_strongest": "<1", "kinetic_energy_and_motion": "O 43%, K 33%, Si 21%"}, {"frequency_cm-1": 96, "symmetry": "B2", "area_percent_of_strongest": 1, "kinetic_energy_and_motion": "O 59%, K 20%, Si 17%"}, {"frequency_cm-1": 98, "symmetry": "A", "area_percent_of_strongest": 2, "kinetic_energy_and_motion": "O 42%, K 40%, Si 17%"}, {"frequency_cm-1": 100, "symmetry": "B1", "area_percent_of_strongest": "<1", "kinetic_energy_and_motion": "K 66%, O 25%"}, {"frequency_cm-1": 106, "symmetry": "B3", "area_percent_of_strongest": "<1", "kinetic_energy_and_motion": "K 64%, O 27%"}, {"frequency_cm-1": 107, "symmetry": "A", "area_percent_of_strongest": 2, "kinetic_energy_and_motion": "O 64%, K 28%"}, {"frequency_cm-1": 111, "symmetry": "B3", "area_percent_of_strongest": "<1", "kinetic_energy_and_motion": "O 44%, K 40%"}, {"frequency_cm-1": 117, "symmetry": "B2", "area_percent_of_strongest": "<1", "kinetic_energy_and_motion": "K 69%, O 21%"}, {"frequency_cm-1": 124, "symmetry": "B1", "area_percent_of_strongest": "<1", "kinetic_energy_and_motion": "K 68%, O 23%"}, {"frequency_cm-1": 125, "symmetry": "A", "area_percent_of_strongest": "<1", "kinetic_energy_and_motion": "K 69%, O 21%"}, {"frequency_cm-1": 134, "symmetry": "B3", "area_percent_of_strongest": 1, "kinetic_energy_and_motion": "K 48%, O 43%"}, {"frequency_cm-1": 139, "symmetry": "B2", "area_percent_of_strongest": "<1", "kinetic_energy_and_motion": "O 59%, K 26%"}, {"frequency_cm-1": 142, "symmetry": "B1", "area_percent_of_strongest": "<1", "kinetic_energy_and_motion": "K 56%, O 40%"}, {"frequency_cm-1": 149, "symmetry": "B2", "area_percent_of_strongest": "<1", "kinetic_energy_and_motion": "K 61%, O 32%"}, {"frequency_cm-1": 153, "symmetry": "B3", "area_percent_of_strongest": 4, "kinetic_energy_and_motion": "K 59%, O 35%"}, {"frequency_cm-1": 155, "symmetry": "B1", "area_percent_of_strongest": 1, "kinetic_energy_and_motion": "O 49%, K 41%"}, {"frequency_cm-1": 162, "symmetry": "A", "area_percent_of_strongest": "<1", "kinetic_energy_and_motion": "K 53%, O 34%"}, {"frequency_cm-1": 170, "symmetry": "B2", "area_percent_of_strongest": 3, "kinetic_energy_and_motion": "O 70%, K 20%"}, {"frequency_cm-1": 172, "symmetry": "B3", "area_percent_of_strongest": 1, "kinetic_energy_and_motion": "K 49%, O 42%"}, {"frequency_cm-1": 190, "symmetry": "A", "area_percent_of_strongest": 3, "kinetic_energy_and_motion": "O 68%, Si 22%"}, {"frequency_cm-1": 201, "symmetry": "B2", "area_percent_of_strongest": 1, "kinetic_energy_and_motion": "O 62%, Si 28%"}, {"frequency_cm-1": 204, "symmetry": "B1", "area_percent_of_strongest": 2, "kinetic_energy_and_motion": "O 64%, Si 23%"}, {"frequency_cm-1": 219, "symmetry": "B1", "area_percent_of_strongest": "<1", "kinetic_energy_and_motion": "O 78%, Si 16%"}, {"frequency_cm-1": 225, "symmetry": "A", "area_percent_of_strongest": 8, "kinetic_energy_and_motion": "O 79%"}, {"frequency_cm-1": 254, "symmetry": "A", "area_percent_of_strongest": 5, "kinetic_energy_and_motion": "O 83%, Si 15%"}, {"frequency_cm-1": 260, "symmetry": "B3", "area_percent_of_strongest": 2, "kinetic_energy_and_motion": "O 69%, Si 29%"}, {"frequency_cm-1": 271, "symmetry": "B1", "area_percent_of_strongest": "<1", "kinetic_energy_and_motion": "O 85%"}, {"frequency_cm-1": 277, "symmetry": "B3", "area_percent_of_strongest": "<1", "kinetic_energy_and_motion": "O 80%, Si 18%"}, {"frequency_cm-1": 289, "symmetry": "B1", "area_percent_of_strongest": "<1", "kinetic_energy_and_motion": "O 68%, Si 28%"}, {"frequency_cm-1": 290, "symmetry": "B2", "area_percent_of_strongest": 3, "kinetic_energy_and_motion": "O 79%, Si 17%"}, {"frequency_cm-1": 295, "symmetry": "A", "area_percent_of_strongest": "<1", "kinetic_energy_and_motion": "O 81%, Si 17%"}, {"frequency_cm-1": 298, "symmetry": "B3", "area_percent_of_strongest": "<1", "kinetic_energy_and_motion": "O 85%"}, {"frequency_cm-1": 308, "symmetry": "B2", "area_percent_of_strongest": "<1", "kinetic_energy_and_motion": "O 73%, Si 23%"}, {"frequency_cm-1": 336, "symmetry": "A", "area_percent_of_strongest": "<1", "kinetic_energy_and_motion": "O 69%, Si 25%"}, {"frequency_cm-1": 337, "symmetry": "B3", "area_percent_of_strongest": "<1", "kinetic_energy_and_motion": "O 88%"}, {"frequency_cm-1": 349, "symmetry": "B1", "area_percent_of_strongest": "<1", "kinetic_energy_and_motion": "O 88%"}, {"frequency_cm-1": 351, "symmetry": "A", "area_percent_of_strongest": 2, "kinetic_energy_and_motion": "O 93%"}, {"frequency_cm-1": 354, "symmetry": "B3", "area_percent_of_strongest": "<1", "kinetic_energy_and_motion": "O 83%"}, {"frequency_cm-1": 367, "symmetry": "B2", "area_percent_of_strongest": "<1", "kinetic_energy_and_motion": "O 86%"}, {"frequency_cm-1": 371, "symmetry": "B2", "area_percent_of_strongest": "<1", "kinetic_energy_and_motion": "O 95%"}, {"frequency_cm-1": 384, "symmetry": "B1", "area_percent_of_strongest": "<1", "kinetic_energy_and_motion": "O 90%"}, {"frequency_cm-1": 387, "symmetry": "B3", "area_percent_of_strongest": "<1", "kinetic_energy_and_motion": "O 69%, Si 29%"}, {"frequency_cm-1": 393, "symmetry": "A", "area_percent_of_strongest": 100, "kinetic_energy_and_motion": "O 86%"}, {"frequency_cm-1": 394, "symmetry": "B1", "area_percent_of_strongest": "<1", "kinetic_energy_and_motion": "O 91%"}, {"frequency_cm-1": 404, "symmetry": "B2", "area_percent_of_strongest": "<1", "kinetic_energy_and_motion": "O 98%"}, {"frequency_cm-1": 424, "symmetry": "A", "area_percent_of_strongest": 26, "kinetic_energy_and_motion": "O 68%, Si 30%"}, {"frequency_cm-1": 435, "symmetry": "B3", "area_percent_of_strongest": "<1", "kinetic_energy_and_motion": "O 67%, Si 29%"}, {"frequency_cm-1": 445, "symmetry": "B1", "area_percent_of_strongest": "<1", "kinetic_energy_and_motion": "O 68%, Si 31%"}, {"frequency_cm-1": 447, "symmetry": "A", "area_percent_of_strongest": "<1", "kinetic_energy_and_motion": "O 83%, Si 16%"}, {"frequency_cm-1": 448, "symmetry": "B2", "area_percent_of_strongest": "<1", "kinetic_energy_and_motion": "O 64%, Si 36%"}, {"frequency_cm-1": 457, "symmetry": "B3", "area_percent_of_strongest": 2, "kinetic_energy_and_motion": "O 87%"}, {"frequency_cm-1": 457, "symmetry": "B2", "area_percent_of_strongest": 3, "kinetic_energy_and_motion": "O 89%"}, {"frequency_cm-1": 460, "symmetry": "B1", "area_percent_of_strongest": "<1", "kinetic_energy_and_motion": "O 88%"}, {"frequency_cm-1": 467, "symmetry": "A", "area_percent_of_strongest": 10, "kinetic_energy_and_motion": "O 65%, Si 33%"}, {"frequency_cm-1": 480, "symmetry": "B3", "area_percent_of_strongest": "<1", "kinetic_energy_and_motion": "O 62%, Si 35%"}, {"frequency_cm-1": 485, "symmetry": "B2", "area_percent_of_strongest": 1, "kinetic_energy_and_motion": "O 78%, Si 20%"}, {"frequency_cm-1": 498, "symmetry": "B1", "area_percent_of_strongest": "<1", "kinetic_energy_and_motion": "O 75%, Si 23%"}, {"frequency_cm-1": 502, "symmetry": "B3", "area_percent_of_strongest": "<1", "kinetic_energy_and_motion": "O 72%, Si 20%"}, {"frequency_cm-1": 524, "symmetry": "A", "area_percent_of_strongest": 8, "kinetic_energy_and_motion": "O 78%"}, {"frequency_cm-1": 527, "symmetry": "B1", "area_percent_of_strongest": "<1", "kinetic_energy_and_motion": "O 70%, Si 24%"}, {"frequency_cm-1": 538, "symmetry": "B3", "area_percent_of_strongest": "<1", "kinetic_energy_and_motion": "O 65%, Si 30%"}, {"frequency_cm-1": 543, "symmetry": "A", "area_percent_of_strongest": 3, "kinetic_energy_and_motion": "O 60%, Si 35%"}, {"frequency_cm-1": 546, "symmetry": "B2", "area_percent_of_strongest": "<1", "kinetic_energy_and_motion": "O 64%, Si 30%"}, {"frequency_cm-1": 559, "symmetry": "B1", "area_percent_of_strongest": "<1", "kinetic_energy_and_motion": "O 78%"}, {"frequency_cm-1": 563, "symmetry": "B2", "area_percent_of_strongest": "<1", "kinetic_energy_and_motion": "O 79%, Si 16%"}, {"frequency_cm-1": 595, "symmetry": "B3", "area_percent_of_strongest": "<1", "kinetic_energy_and_motion": "O 76%, Si 23%"}, {"frequency_cm-1": 597, "symmetry": "A", "area_percent_of_strongest": 3, "kinetic_energy_and_motion": "O 74%, Si 20%"}, {"frequency_cm-1": 621, "symmetry": "B3", "area_percent_of_strongest": "<1", "kinetic_energy_and_motion": "O 75%, Si 19%"}, {"frequency_cm-1": 622, "symmetry": "A", "area_percent_of_strongest": 26, "kinetic_energy_and_motion": "O 67%, Si 32%"}, {"frequency_cm-1": 636, "symmetry": "B1", "area_percent_of_strongest": "<1", "kinetic_energy_and_motion": "O 62%, Si 36%"}, {"frequency_cm-1": 639, "symmetry": "B2", "area_percent_of_strongest": "<1", "kinetic_energy_and_motion": "O 69%, Si 27%"}, {"frequency_cm-1": 720, "symmetry": "B2", "area_percent_of_strongest": "<1", "kinetic_energy_and_motion": "Si 57%, O 38%"}, {"frequency_cm-1": 725, "symmetry": "B1", "area_percent_of_strongest": "<1", "kinetic_energy_and_motion": "Si 55%, O 42%"}, {"frequency_cm-1": 740, "symmetry": "A", "area_percent_of_strongest": "<1", "kinetic_energy_and_motion": "Si 68%, O 30%"}, {"frequency_cm-1": 747, "symmetry": "B3", "area_percent_of_strongest": "<1", "kinetic_energy_and_motion": "Si 71%, O 28%"}, {"frequency_cm-1": 799, "symmetry": "B2", "area_percent_of_strongest": "<1", "kinetic_energy_and_motion": "Si 72%, O 24%"}, {"frequency_cm-1": 804, "symmetry": "B1", "area_percent_of_strongest": "<1", "kinetic_energy_and_motion": "Si 71%, O 25%"}, {"frequency_cm-1": 851, "symmetry": "B2", "area_percent_of_strongest": "<1", "kinetic_energy_and_motion": "O 48%, B 46%"}, {"frequency_cm-1": 861, "symmetry": "B1", "area_percent_of_strongest": "<1", "kinetic_energy_and_motion": "O 50%, B 37%"}, {"frequency_cm-1": 885, "symmetry": "A", "area_percent_of_strongest": "<1", "kinetic_energy_and_motion": "B 52%, O 25%, Si 23%"}, {"frequency_cm-1": 891, "symmetry": "B1", "area_percent_of_strongest": "<1", "kinetic_energy_and_motion": "B 64%, O 18%, Si 18%; stretches B–O"}, {"frequency_cm-1": 892, "symmetry": "B2", "area_percent_of_strongest": "<1", "kinetic_energy_and_motion": "B 62%, Si 24%"}, {"frequency_cm-1": 901, "symmetry": "B3", "area_percent_of_strongest": "<1", "kinetic_energy_and_motion": "B 53%, Si 25%, O 22%"}, {"frequency_cm-1": 914, "symmetry": "A", "area_percent_of_strongest": "<1", "kinetic_energy_and_motion": "B 72%; stretches B–O"}, {"frequency_cm-1": 914, "symmetry": "B3", "area_percent_of_strongest": "<1", "kinetic_energy_and_motion": "B 67%, Si 17%, O 16%; stretches B–O"}, {"frequency_cm-1": 926, "symmetry": "A", "area_percent_of_strongest": "<1", "kinetic_energy_and_motion": "B 76%; stretches B–O"}, {"frequency_cm-1": 927, "symmetry": "B1", "area_percent_of_strongest": "<1", "kinetic_energy_and_motion": "B 72%, O 15%; stretches B–O"}, {"frequency_cm-1": 931, "symmetry": "B2", "area_percent_of_strongest": "<1", "kinetic_energy_and_motion": "B 70%, O 15%; stretches B–O"}, {"frequency_cm-1": 943, "symmetry": "B3", "area_percent_of_strongest": 2, "kinetic_energy_and_motion": "B 76%, O 19%; stretches B–O"}, {"frequency_cm-1": 965, "symmetry": "A", "area_percent_of_strongest": 2, "kinetic_energy_and_motion": "O 69%, Si 26%"}, {"frequency_cm-1": 974, "symmetry": "B3", "area_percent_of_strongest": "<1", "kinetic_energy_and_motion": "O 67%, Si 32%"}, {"frequency_cm-1": 975, "symmetry": "B1", "area_percent_of_strongest": "<1", "kinetic_energy_and_motion": "O 67%, Si 25%"}, {"frequency_cm-1": 975, "symmetry": "B2", "area_percent_of_strongest": "<1", "kinetic_energy_and_motion": "O 68%, Si 25%"}, {"frequency_cm-1": 985, "symmetry": "A", "area_percent_of_strongest": 2, "kinetic_energy_and_motion": "O 70%, Si 24%"}, {"frequency_cm-1": 985, "symmetry": "B3", "area_percent_of_strongest": "<1", "kinetic_energy_and_motion": "O 70%, Si 24%"}, {"frequency_cm-1": 991, "symmetry": "B2", "area_percent_of_strongest": "<1", "kinetic_energy_and_motion": "O 71%, Si 20%"}, {"frequency_cm-1": 991, "symmetry": "B1", "area_percent_of_strongest": "<1", "kinetic_energy_and_motion": "O 69%, Si 20%"}, {"frequency_cm-1": 998, "symmetry": "A", "area_percent_of_strongest": 3, "kinetic_energy_and_motion": "O 73%, Si 18%"}, {"frequency_cm-1": 1007, "symmetry": "B1", "area_percent_of_strongest": "<1", "kinetic_energy_and_motion": "O 72%, Si 24%"}, {"frequency_cm-1": 1014, "symmetry": "B2", "area_percent_of_strongest": "<1", "kinetic_energy_and_motion": "O 68%, Si 23%"}, {"frequency_cm-1": 1018, "symmetry": "A", "area_percent_of_strongest": "<1", "kinetic_energy_and_motion": "O 77%, Si 23%"}, {"frequency_cm-1": 1018, "symmetry": "B3", "area_percent_of_strongest": "<1", "kinetic_energy_and_motion": "O 77%, Si 23%"}, {"frequency_cm-1": 1077, "symmetry": "B3", "area_percent_of_strongest": "<1", "kinetic_energy_and_motion": "O 81%"}, {"frequency_cm-1": 1092, "symmetry": "B1", "area_percent_of_strongest": "<1", "kinetic_energy_and_motion": "O 83%"}, {"frequency_cm-1": 1096, "symmetry": "B2", "area_percent_of_strongest": "<1", "kinetic_energy_and_motion": "O 83%"}, {"frequency_cm-1": 1105, "symmetry": "A", "area_percent_of_strongest": 9, "kinetic_energy_and_motion": "O 77%"}, {"frequency_cm-1": 1121, "symmetry": "B3", "area_percent_of_strongest": "<1", "kinetic_energy_and_motion": "O 72%, Si 25%"}, {"frequency_cm-1": 1122, "symmetry": "B2", "area_percent_of_strongest": "<1", "kinetic_energy_and_motion": "O 64%, B 24%; stretches B–O"}, {"frequency_cm-1": 1149, "symmetry": "A", "area_percent_of_strongest": 12, "kinetic_energy_and_motion": "O 72%, Si 18%"}, {"frequency_cm-1": 1151, "symmetry": "B1", "area_percent_of_strongest": "<1", "kinetic_energy_and_motion": "O 64%, Si 19%, B 17%"}, {"frequency_cm-1": 1155, "symmetry": "B3", "area_percent_of_strongest": "<1", "kinetic_energy_and_motion": "O 65%, B 18%, Si 16%; stretches B–O"}, {"frequency_cm-1": 1162, "symmetry": "B1", "area_percent_of_strongest": "<1", "kinetic_energy_and_motion": "O 66%, Si 20%"}, {"frequency_cm-1": 1174, "symmetry": "B2", "area_percent_of_strongest": "<1", "kinetic_energy_and_motion": "O 70%, Si 29%"}], "optical_modes_by_where_symmetry_allows_them": {"Raman": "30A", "Raman and infrared": "29B1 + 29B2 + 29B3"}, "mean_electronic_permittivity": 2.45}, "structure": {"cell": {"a": 4.705, "b": 9.96, "c": 10.445}, "sites": [["K", "4a", 0.2004, 0.0332, 0.3112], ["Si", "4a", 0.2134, 0.3915, 0.4349], ["Si", "4a", 0.2339, 0.3016, 0.9244], ["B", "4a", 0.2101, 0.2315, 0.6572], ["O", "4a", 0.0136, 0.3043, 0.3408], ["O", "4a", 0.0245, 0.8046, 0.472], ["O", "4a", 0.0454, 0.12, 0.6035], ["O", "4a", 0.1117, 0.255, 0.7891], ["O", "4a", 0.1234, 0.5502, 0.4197], ["O", "4a", 0.1663, 0.357, 0.5851]], "relaxed_in": "r²SCAN", "starting_structure": "a measured one from the Crystallography Open Database"}, "ground_state": {"method": "r²SCAN", "program": "dft", "energy_above_hull_meV_per_atom": 0, "magnetic_order": "none"}, "notes_on_the_results": {"notes": ["In the vibration at 393 cm⁻¹, with the largest move of an atom taken as 0.1 Å, the first-order changes of length include 0.00 to +0.02 Å for B–O (1.47 Å long), +0.01 to +0.02 Å for Si–O (1.59 to 1.64 Å long, and changing most at 1.64) and −0.10 to +0.04 Å for K–O (2.68 to 3.05 Å long, and changing most at 2.95).", "For the three strongest lines, the sites with at least 15% of the kinetic energy are: O2 (38%) and O1 (19%) in the A line at 393 cm⁻¹; O5 (42%) and Si2 (25%) in the A line at 424 cm⁻¹; Si2 (24%), O6 (18%) and O2 (16%) in the A line at 622 cm⁻¹. An element's sites are numbered in the structure's order."]}, "run_times": {"this_property": ["r²SCAN DFPT Γ-point phonons, permittivity and Born charges with their ground state (40 atoms, 24 k-points, further k-points of its own for the field's response): 3.1 min on 16 vCPUs (Intel Xeon).", "r²SCAN DFPT Raman tensors and χ⁽²⁾ with their ground state (40 atoms, 16 k-points, further k-points of its own for the field's response): 81 s on 16 vCPUs (AMD EPYC).", "Together these used 71 vCPU-minutes."]}}